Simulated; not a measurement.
{"formula": "Ag3MnS4", "space_group": "I-42m", "property": "phonon spectrum", "method": {"name": "harmonic phonons by finite displacements in r²SCAN", "program": "The DFT code for the forces and phonopy 4.13 for the interpolation, with our own scripts for the force constants and sums", "known_error": "In our tests on crystals that r²SCAN makes magnetic metals, the highest optical frequency at Γ, without any longitudinal shift, was typically 4% from the measured one and at worst 19% (12 crystals), but it gave a stable ferromagnet (hcp Co) a large imaginary mode in two programs."}, "notes": ["The force constants are from frozen waves at 4 distinct wavevectors, on a superlattice that is at least 11 Å across. The softest waves were calculated again with more k-points.", "The electrons are smeared by 0.15 eV, which weakens any anomaly that comes from the Fermi surface.", "The sums over the modes are given whether or not the crystal survives to each temperature, and leave out anharmonicity, thermal expansion, the electrons' part and the spins' part.", "The k-points can move a metal's low modes far: in our tests a denser mesh raised one by half in one metal, and made a large imaginary one real in another.", "An instability that the Fermi surface causes between the calculated wavevectors could be missed, as could a weak one to a uniform strain.", "The Debye temperature is that of a Debye spectrum with the same mean frequency, and can lie far from the usual one, which rests on the sound waves.", "Wavevectors q are in the reciprocal axes of the conventional cell.", "The remaining notes are on the crystal's structure and ground state.", "Without a U, r²SCAN can turn an insulating sulfide or selenide with moments into a metal, as r²SCAN did GaV₄S₈ in our tests, though most such metals had no gap in HSE06 either.", "r²SCAN can give a metal moments that are too large, or that the real one lacks, and can choose the wrong order."], "caution": "Some of these results are doubtful; see the notes after them.", "structure": {"cell": {"a": 5.679, "c": 10.736}, "sites": [["Ag", "2a", 0, 0, 0], ["Ag", "4d", 0, 0.5, 0.25], ["Mn", "2b", 0, 0, 0.5], ["S", "8i", 0.2228, 0.2228, 0.3874]], "relaxed_in": "r²SCAN", "starting_structure": "a calculated one from the Alexandria database"}, "values": {"has_imaginary_modes": false, "highest_frequency_cm-1": 407, "optical_frequencies_at_gamma_cm-1": [28, 28, 36, 46, 61, 61, 133, 133, 135, 185, 205, 205, 212, 222, 225, 225, 251, 273, 376, 387, 387], "frequencies_at_zone_boundary_cm-1": {"q = (1/2, 0, 1/2)": [20, 29, 35, 35, 43, 55, 62, 62, 94, 127, 131, 135, 183, 200, 209, 214, 219, 226, 232, 236, 248, 387, 395, 407], "q = (0, 0, 1)": [23, 23, 33, 33, 34, 43, 65, 65, 88, 127, 145, 145, 189, 206, 208, 208, 225, 225, 231, 239, 253, 390, 390, 393], "q = (1/2, 1/2, 0)": [26, 30, 31, 36, 38, 51, 52, 63, 87, 131, 139, 140, 193, 200, 203, 208, 212, 226, 239, 243, 258, 400, 403, 407]}, "dispersion_cm-1": {"(ζ, 0, 0)": {"ζ = 0": [0, 0, 0, 28, 28, 36, 46, 61, 61, 133, 133, 135, 185, 205, 205, 212, 222, 225, 225, 251, 273, 376, 387, 387], "ζ = 1/4*": [17, 20, 27, 34, 46, 49, 52, 64, 64, 128, 132, 135, 184, 203, 207, 210, 220, 225, 228, 247, 263, 380, 391, 397], "ζ = 1/2*": [19, 29, 32, 38, 44, 56, 60, 67, 92, 126, 133, 133, 185, 200, 209, 212, 219, 226, 232, 237, 248, 386, 398, 405], "ζ = 3/4*": [26, 28, 30, 34, 39, 51, 61, 66, 93, 129, 138, 141, 187, 201, 210, 214, 222, 227, 229, 237, 247, 388, 397, 398], "ζ = 1": [23, 23, 33, 33, 34, 43, 65, 65, 88, 127, 145, 145, 189, 206, 208, 208, 225, 225, 231, 239, 253, 390, 390, 393]}, "(ζ, ζ, 0)": {"ζ = 0": [0, 0, 0, 28, 28, 36, 46, 61, 61, 133, 133, 135, 185, 205, 205, 212, 222, 225, 225, 251, 273, 376, 387, 387], "ζ = 1/8*": [14, 16, 28, 29, 37, 46, 46, 58, 65, 129, 134, 135, 184, 204, 206, 211, 221, 224, 227, 249, 268, 378, 390, 392], "ζ = 1/4*": [24, 25, 28, 34, 44, 50, 53, 64, 79, 125, 134, 136, 185, 202, 205, 211, 216, 224, 232, 245, 260, 385, 397, 401], "ζ = 3/8*": [27, 29, 30, 38, 39, 51, 53, 65, 86, 130, 136, 138, 190, 200, 204, 211, 212, 225, 236, 243, 258, 394, 404, 405], "ζ = 1/2": [26, 30, 31, 36, 38, 51, 52, 63, 87, 131, 139, 140, 193, 200, 203, 208, 212, 226, 239, 243, 258, 400, 403, 407]}, "(0, 0, ζ)": {"ζ = 0": [0, 0, 0, 28, 28, 36, 46, 61, 61, 133, 133, 135, 185, 205, 205, 212, 222, 225, 225, 251, 273, 376, 387, 387], "ζ = 1/4*": [10, 10, 26, 28, 28, 40, 45, 62, 62, 134, 135, 135, 185, 206, 206, 212, 222, 224, 224, 250, 269, 379, 388, 388], "ζ = 1/2*": [18, 18, 29, 29, 37, 40, 59, 63, 63, 132, 139, 139, 186, 207, 207, 211, 224, 224, 225, 246, 261, 385, 389, 389], "ζ = 3/4*": [22, 22, 32, 32, 36, 42, 65, 65, 79, 129, 143, 143, 188, 208, 208, 208, 225, 225, 228, 242, 255, 390, 390, 391], "ζ = 1": [23, 23, 33, 33, 34, 43, 65, 65, 88, 127, 145, 145, 189, 206, 208, 208, 225, 225, 231, 239, 253, 390, 390, 393]}}, "density_of_states": {"bin_width_cm-1": 25, "percent_of_modes": [4, 18, 12, 4, 0, 12, 0, 4, 17, 13, 3, 0, 0, 0, 0, 9, 4]}, "mean_frequency_cm-1": 166, "mean_frequency_by_element_cm-1": {"Ag": 71, "Mn": 232, "S": 220}, "debye_temperature_of_the_mean_frequency_K": 318, "widest_gap_cm-1": 103, "branch_groups": [{"branches": 9, "range_cm-1": [0, 96], "kinetic_energy_percent": {"Ag": 80, "S": 14}}, {"branches": 3, "range_cm-1": [125, 145], "kinetic_energy_percent": {"Mn": 39, "S": 31, "Ag": 30}}, {"branches": 9, "range_cm-1": [183, 273], "kinetic_energy_percent": {"S": 89}}, {"branches": 3, "range_cm-1": [376, 407], "kinetic_energy_percent": {"S": 58, "Mn": 42}}], "zero_point_energy_meV_per_atom": 30.8, "vibrational_free_energy_meV_per_atom": {"50 K": 29, "100 K": 22, "200 K": -4, "298 K": -40, "600 K": -193, "1000 K": -455}, "vibrational_entropy_J_per_K_mol_atoms": {"50 K": 8.8, "100 K": 17.7, "200 K": 30.8, "298 K": 39.7, "600 K": 56.5, "1000 K": 69.0}, "isochoric_heat_capacity_J_per_K_mol_atoms": {"50 K": 9.7, "100 K": 16.0, "200 K": 21.4, "298 K": 23.2, "600 K": 24.5, "1000 K": 24.8}, "isochoric_specific_heat_at_298_K_J_per_g_K": 0.366, "mean_on_site_force_constant_N_per_m": {"Ag": 53, "Mn": 241, "S": 108}, "rms_displacement_along_one_axis_at_298_K_Å": null, "rms_displacement_along_one_axis_at_0_K_Å": null, "rms_displacement_by_axis_at_298_K_Å": null}, "ground_state": {"method": "r²SCAN", "program": "dft", "energy_above_hull_meV_per_atom": 103, "magnetic_order": "ferromagnetic"}, "notes_on_the_results": {"notes": ["The zone's boundary is listed only where a wave doubles the cell. The softest mode there has 86% of its kinetic energy on Ag and 14% on S. Ag moves furthest.", "Every element moves unusually far, at least in one direction, so the interpolation may have made a sound branch too soft. So the displacements are unsettled and may be far off, and the sums at 50 to 200 K are less sure than the rest.", "The forces are those of its calculated ferromagnetic order at 0 K.", "The dispersion's lines are in the reciprocal axes of the conventional cell, and run from Γ up to the wave that doubles the primitive cell. A point with * is interpolated, which is least sure for the lowest branches, and can make a real mode imaginary. Here the interpolation may well make the lowest modes too soft."]}, "run_times": {"this_property": ["r²SCAN single point (8 atoms, 576 k-points, spin-polarised): 29 s on 4 vCPUs (AMD EPYC).", "r²SCAN single point, 59 runs (spin-polarised): from 31 s (8 atoms, 1,152 k-points) to 6.0 min (16 atoms, 576 k-points) on 16 vCPUs, summing to 2.6 h.", "phonopy, phonon spectrum and thermal properties from given force constants (8 atoms): 2 s on 4 vCPUs (Intel Xeon).", "phonopy, phonon density of states from given force constants (8 atoms): 2 s on 4 vCPUs (Intel Xeon).", "phonopy, phonon dispersion from given force constants (8 atoms): 2 s on 4 vCPUs (Intel Xeon).", "Together these used 42 vCPU-hours."]}}